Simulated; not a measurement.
{"formula": "RbCaF3", "space_group": "Pm-3m", "property": "the elastic constants, and the bulk, shear and Young's moduli", "method": {"name": "small strains, starting from the crystal as relaxed in RPBE", "program": "our DFT code", "run_in": "RPBE", "as_run": ["Our DFT code strained the relaxed crystal, in RPBE."], "in_general": "The cell is strained slightly along each independent direction, its atoms are relaxed, and the elastic constants are read from the stresses, in the ground state's own method and magnetic order. The moduli are Hill's means for a dense polycrystal at 0 K. They say how a perfect crystal gives at first, and nothing of when it yields or breaks. Our DFT code, VASP or ABINIT gives the forces and stresses, and our own scripts fit the constants to them. Outside our DFT code they also relax the atoms, and they correct VASP's stress for its cutoff."}, "notes": ["Our DFT code strained the relaxed crystal, in RPBE."], "structure": {"cell": {"a": 4.61}, "sites": [["Rb", "1a", 0, 0, 0], ["Ca", "1b", 0.5, 0.5, 0.5], ["F", "3c", 0, 0.5, 0.5]], "relaxed_in": "RPBE", "starting_structure": "a measured one from the Crystallography Open Database"}, "values": {"bulk_modulus_in_GPa": 40, "shear_modulus_in_GPa": 23, "Young's_modulus_in_GPa": 59}, "notes_on_the_results": {"notes": ["Elastic constants in GPa (atoms relaxed under strains of about 1%): C₁₁ = 80.3, C₁₂ = 19.5, C₄₄ = 19.7.", "A polycrystal, by Hill's mean: bulk modulus 39.8 GPa, shear modulus 23.5 GPa, Young's modulus 58.8 GPa, Poisson's ratio 0.25."]}, "run_times": {"this_calculation": ["Our DFT code, RPBE relaxation in a fixed cell for the elastic constants, 2 runs (5 atoms, 256 k-points, 1 step): 6 s each on 4 vCPUs (Intel Xeon)."]}}